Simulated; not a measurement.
{"formula": "PtCuGa4", "space_group": "P4/mmm", "property": "orbital make-up of the electronic states", "method": {"name": "r²SCAN, with Löwdin's projections of the states", "program": "our DFT code", "known_error": "In our tests on 61 crystals, our DFT code and VASP agreed within 0.05 eV on a centre and 1 point on a share nine times in ten, but another choice of orbitals often changes a share by 10 to 60% of itself, and typically moves a centre by 0.1 eV, or by 0.3 for an early metal's d and 0.7 for a metal's p."}, "notes": ["Our DFT code projects the states on free atoms' orbitals, made orthogonal by Löwdin's method, and our own script averages over energy, so counts and shares are approximate.", "A shell's centre is the mean energy of the middle 80% of its filled states, over all its element's atoms, and its marks are the means around their 10% and 90% points. Its count includes its share of the bonds, so a formally empty shell has one too.", "Energies are from the Fermi level, and states are counted down to −12 eV, or −17 for Ga 4s and Ga 4p. A shell may have gaps between its marks, so its centre is a mean and needn't be a level. Weight in a distant band can pull a mark far out, and the centre too.", "Densities of states are of both spins, and are converged to about 5%, except beside narrow peaks and in dips. Those at the Fermi level are averaged over about 0.1 eV, so beside a steep edge they take in its tail.", "The rest of the states lies in shells that aren't named, such as most elements' outer s, or in no orbital, as between the atoms. Most metals' empty p shells aren't projected on, so their neighbours' counts and shares take in part of that weight.", "These states are calculated without spin–orbit coupling, which would split Pt 5d."], "values": {"filled_shells": {"Pt 5d": {"electrons_per_atom": 8.9, "centre_eV": -4.08, "lower_mark_eV": -6.1, "upper_mark_eV": -2.3}, "Cu 3d": {"electrons_per_atom": 9.6, "centre_eV": -3.85, "lower_mark_eV": -4.8, "upper_mark_eV": -3.1}, "Ga 4s": {"electrons_per_atom": 1.1, "centre_eV": -6.58, "lower_mark_eV": -9.8, "upper_mark_eV": -1.6}, "Ga 4p": {"electrons_per_atom": 2.1, "centre_eV": -3.87, "lower_mark_eV": -8.5, "upper_mark_eV": -0.6}}, "states_at_the_fermi_level_per_eV_per_atom": 0.33, "mean_states_per_eV_per_atom_in_ranges_from_the_fermi_level": {"−1.5 to 0 eV": 0.37, "−0.3 to 0 eV": 0.34, "0 to 0.3 eV": 0.3, "0 to 1.5 eV": 0.28}, "shares_at_the_fermi_level_percent": {"Ga 4p": 64, "Ga 4s": 14, "Pt 5d": 10, "Cu 3d": 5, "the rest": 7}, "states_at_the_fermi_level_per_eV_per_atom_of_its_element": {"Pt 5d": 0.2, "Cu 3d": 0.095, "Ga 4s": 0.071, "Ga 4p": 0.32}}, "structure": {"cell": {"a": 4.153, "c": 5.811}, "sites": [["Pt", "1a", 0, 0, 0], ["Cu", "1d", 0.5, 0.5, 0.5], ["Ga", "4i", 0, 0.5, 0.2583]], "relaxed_in": "r²SCAN", "starting_structure": "a calculated one from the Alexandria database"}, "ground_state": {"method": "r²SCAN", "program": "our DFT code", "energy_above_hull_meV_per_atom": 0, "magnetic_order": "none"}, "notes_on_the_results": {"notes": ["Within 1.5 eV of the Fermi level the density of states, per eV and atom and averaged over about 0.1 eV, is highest (0.41) at −1.40 eV. Within 1.5 eV of the Fermi level it is lowest (0.24) at +0.85 eV."]}, "run_times": {"this_property": ["Our DFT code, r²SCAN single point with density of states (6 atoms, 486 k-points, 3,072-point k-mesh for the density of states): 37 s on 4 vCPUs (AMD EPYC)."]}}